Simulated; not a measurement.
{"formula": "RbSb2Po4", "space_group": "P-1", "property": "point defect", "of": {"defect": "Po vacancy", "site": ["Po", "2i", 0.3815, 0.6213, 0.0971]}, "method": {"name": "HSE06 supercell at one k-point, with the atoms held where r²SCAN+rVV10 left them after a search in PBEsol, and corrected for its size", "program": "VASP 6.6.1, with our DFT code for the band gap and the permittivities, and pydefect 0.10.1 for the correction", "known_error": "This sort of defect wasn't checked systematically, but donors' levels deeper than 0.1 eV were 0.3 eV from measured ones on average, and anion vacancies' 0.5 eV."}, "notes": ["Charges from +2 to −2 were calculated, in a supercell of 56 atoms whose images lie 13.3 Å apart. There, at one mean-value k-point, away from Γ, VASP relaxed 16 defect structures with PBEsol, and then, with r²SCAN+rVV10, the best at each charge that the defect held. A relaxation stops, often at its first step in the second functional, once it is predicted to gain under 4 meV more in the first or 8 meV in the second, and that gain is counted. One that runs out of steps may have up to 50 meV left. The size correction (after Kumagai and Oba) uses a static permittivity of 23 to 80 by axis. Of three sites it is on the one that is lowest at a charge of 0, by 0.33 and 0.51 eV in PBEsol. Its other charges were started only there, and on another site its levels may differ. Of the four sites that Po has, only three were calculated.", "The remaining notes are on the crystal's structure and ground state.", "Nearly all the compounds of Po from which the hull is built are copies of like elements' compounds, so a missing competing phase is likelier than usual.", "The ground state's band edges weren't searched for again with spin–orbit coupling, so its gap with that may be too wide. The ground state's two gaps alone don't show whether spin–orbit coupling has inverted the bands.", "Without spin–orbit coupling, the gap in r²SCAN+rVV10 of a compound of Pb, Bi or Po can be far wider than the real one, as it is in PbTe and Bi₂Te₃."], "caution": "Some of these results are doubtful; see the notes after them.", "values": {"host_band_gap_eV": 0.51, "stable_charges": [0], "further_charges_may_be_stable": true, "transition_levels": []}, "structure": {"cell": {"a": 7.032, "b": 7.656, "c": 10.478, "alpha": 79.26, "beta": 83.03, "gamma": 74.39}, "sites": [["Rb", "2i", 0.1681, 0.1928, 0.0564], ["Sb", "2i", 0.1523, 0.2013, 0.5275], ["Sb", "2i", 0.4591, 0.6063, 0.6516], ["Po", "2i", 0.0883, 0.4925, 0.7103], ["Po", "2i", 0.2341, 0.8636, 0.3738], ["Po", "2i", 0.3374, 0.9441, 0.7648], ["Po", "2i", 0.3815, 0.6213, 0.0971]], "relaxed_in": "r²SCAN+rVV10", "starting_structure": "a guess, made by putting other elements into another crystal's structure, with its cell estimated from like compounds, by learned potentials and a fit to DFT's volumes"}, "ground_state": {"method": "r²SCAN+rVV10", "program": "our DFT code", "energy_above_hull_meV_per_atom": 18, "magnetic_order": "none"}, "notes_on_the_results": {"notes": ["From another starting structure this defect rearranged the whole cell, so a lower form exists, its energies are upper limits, and its levels may be wrong.", "VASP then ran HSE06 on two of the defect's structures and on the perfect cell, with the atoms held. Those are the states that were stable in r²SCAN or might become so, and the hybrid hasn't tested any other charge. The valence-band top is the perfect cell's highest level, moved by r²SCAN's step from its k-point to the true top, and the gap of 0.5 eV is HSE06's by our DFT code. These values leave out spin–orbit coupling, which narrows the ground state's gap by 0.06 eV.", "The defect is neutral at every Fermi level, with no level found in the gap. No positive state was found to be stable in the gap. No negative state was found to be stable in the gap (though the crossing (0/−2) lies only 0.12 eV inside the conduction band).", "Counting from the valence-band top, the study from r²SCAN+rVV10's energies, in the same gap, has no level in the gap.", "At a charge of 0, its nearest Sb (at first 3.03 Å away) moves about 0.65 Å outwards, and its 2 nearest Po (at first 3.05 to 3.63 Å away) move by up to 0.4 Å inwards.", "The study in r²SCAN has these doubts, which the hybrid hasn't tested. Two or more of the vacancy's holes can bond the anions around it in many ways, and the search began from few of those. In our tests on cations' vacancies a wider one lowered some states by over 1 eV, and changed the stable charges of 25 of 38, mostly by adding a positive one low in the gap. So at the charges that hold that many holes the energy may be too high, and a stable charge or a level may be missing or wrong.", "The remark that a lower form exists rests on a run at a charge of −4, beyond the charges that were calculated here. So a further charge may be stable, but that doesn't show a lower form at any of these."]}, "run_times": {"this_property": ["Our DFT code, r²SCAN single point (14 atoms, 18 k-points): 34 s on 4 vCPUs (Intel Xeon).", "Our DFT code, r²SCAN single point (14 atoms, 90 k-points): 42 s on 16 vCPUs (Intel Xeon).", "Our DFT code, r²SCAN single point with band energies, 5 runs (14 atoms): from 12 s (40 k-points, bands at 4 k-points) to 89 s (48 k-points, bands at 146 k-points) on 16 vCPUs, summing to 3.1 min.", "Our DFT code, HSE06 single point with band energies (14 atoms, 24 k-points, bands at 9 k-points): 3.3 min on 32 vCPUs (AMD EPYC).", "Our DFT code, r²SCAN DFPT Γ-point phonons, permittivity and Born charges with their ground state (14 atoms, 90 k-points): 1.8 h on 32 vCPUs (Intel Xeon).", "Our DFT code, r²SCAN DFPT Γ-point phonons with their ground state (14 atoms, 315 k-points): 9.4 h on 16 vCPUs (Intel Xeon).", "pydefect, finite-size charge corrections, 14 runs: 2 to 4 s each on 4 vCPUs, summing to 44 s.", "Its runs, timed or not, include those on the perfect crystal, and the semilocal search for the defect's structures."]}}